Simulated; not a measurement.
{"formula": "Fe14CoGa", "space_group": "Cmmm", "property": "magnetocrystalline anisotropy and orbital moments", "method": {"name": "r²SCAN with spin–orbit coupling, in the projected form, by second variation, summed by tetrahedra, without the spins' canting", "program": "dft", "known_error": "On 20 ferromagnetic metals in our tests, given their measured structures and orders, it had the measured easy direction for 16 and the anisotropy constant within a factor of two for 10, but another order can reverse its sign. r²SCAN has no unique form for spins that can tilt. On 60 random magnets with small cells, in the DFT code but with smearing, older PAW data and coarser k-meshes, the spin–orbit part in its multicollinear form, which we trust less, differed from the projected form's by a median of 21%, and had the other sign for 6."}, "notes": ["The anisotropy field is 2K/M, the magnetic hardness is √(K/μ₀M²), and the bound on the energy product is for a coercivity as large as that field.", "The anisotropy is for 0 K, and includes the dipolar energy. We haven't tested the orbital moments against measurements.", "An element's sites are numbered as they come in the structure.", "The remaining notes are on the crystal's structure and ground state.", "r²SCAN puts the magnetic metals Cr, Fe and Co too low in energy beside many of their compounds, so one that has been made can seem unstable, most of all where that element is among its competing phases.", "r²SCAN can give a metal moments that are too large, or that the real one lacks, and can choose the wrong order."], "values": {"anisotropy_constant_MJ_per_m3": 0.43, "anisotropy_energy_meV_per_magnetic_atom": 0.034, "easy_axis": "c", "hard_axis": "a", "direction_is_clear_of_the_k_point_error": true, "anisotropy_field_T": 0.45, "magnetic_hardness_parameter": 0.31, "bound_on_the_energy_product_kJ_per_m3": 697, "spin_magnetisation_T": 2.38, "orbital_moments_μB": {"spins along c": {"Fe1": 0.049, "Fe2": 0.047, "Fe3": 0.049, "Fe4": 0.048, "Fe5": 0.049, "Fe6": 0.05, "Co": 0.071}, "spins along b": {"Fe1": 0.049, "Fe2": 0.048, "Fe3": 0.045, "Fe4": 0.051, "Fe5": 0.047, "Fe6": 0.047, "Co": 0.069}}}, "structure": {"cell": {"a": 5.782, "b": 8.077, "c": 8.07}, "sites": [["Fe", "2a", 0, 0, 0], ["Fe", "2b", 0.5, 0, 0], ["Fe", "4e", 0.25, 0.25, 0], ["Fe", "4f", 0.25, 0.25, 0.5], ["Fe", "8n", 0, 0.2467, 0.2503], ["Fe", "8o", 0.2573, 0, 0.2487], ["Co", "2c", 0.5, 0, 0.5], ["Ga", "2d", 0, 0, 0.5]], "relaxed_in": "r²SCAN", "starting_structure": "a calculated one from the Alexandria database"}, "ground_state": {"method": "r²SCAN", "program": "dft", "energy_above_hull_meV_per_atom": 6, "magnetic_order": "ferromagnetic"}, "notes_on_the_results": {"notes": ["Spin–orbit coupling is added to the collinear state by second variation. In r²SCAN the spin moments within atomic spheres are Fe1 2.83, Fe2 2.71, Fe3 2.79, Fe4 2.76, Fe5 2.75, Fe6 2.79, Co 1.97, Ga −0.12 μB. The magnetic atoms are taken to be those of Fe1, Fe2, Fe3, Fe4, Fe5, Fe6 and Co.", "The easiest direction is c. Spins along b cost 0.0338 meV per magnetic atom more, and along a, the hardest, 0.0390. The barrier between the first two is K = 0.43 MJ/m³, to within about 0.02 from the k-points and how they are summed.", "In meV per magnetic atom, the energy along b less that along c is made of +0.0324 from spin–orbit coupling in second variation with smearing, +0.0024 from removing the smearing and −0.0010 from the dipolar fields between the atoms (without a sample's shape). Half the change in each element's spin–orbit energy is Fe +0.0314, Co +0.0005, Ga −0.0003. That splits what two elements cause together equally between them, and would add up to the first part if second order were exact.", "Orbital moments are means over a site's atoms, projected on orthogonalised (Löwdin) atomic orbitals, in second variation, and positive where parallel to the atom's spin.", "The dipolar part is summed over the spin density of the run without spin–orbit coupling. It leaves out each atom's field on itself, taking an atom to be all the points that lie nearest to it. With touching spheres as the atoms, it would be −0.0009 meV per magnetic atom, in place of −0.0010.", "In its projected form, r²SCAN sees the spin density only along the direction that is being tested, so a tilt of the spins away from that direction has no exchange field. Symmetry lets the spins cant when they lie along some of these directions. The projected form leaves out the energy of that canting, which can exceed the whole anisotropy, and reverse its sign.", "The finest k-mesh has 2,048 points. The directions' energies are summed on it by tetrahedra, which have no smearing but converge more slowly with the k-mesh. The density, the spin and orbital moments and the elements' shares have a Gaussian smearing of 0.1 eV. The PAW data and the cutoff, of 561 eV, are the defaults of the DFT code."]}, "run_times": {"this_property": ["r²SCAN single point (16 atoms, 256 k-points, spin-polarised): 30 s on 8 vCPUs (Intel Xeon).", "NumPy and SciPy, dipolar sum over the spin density: 5 s on 8 vCPUs (Intel Xeon).", "r²SCAN single point with force-theorem magnetic anisotropy, continued from the converged state (16 atoms, 256 k-points, 2,048-point k-mesh for the non-self-consistent bands, spin-polarised): 8.8 min on 8 vCPUs (Intel Xeon).", "Together these used 75 vCPU-minutes."]}}